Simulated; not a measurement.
{"formula": "Tl2HfI2Cl4", "space_group": "C2/m", "property": "effective masses", "method": {"name": "r²SCAN+rVV10 without spin–orbit coupling or phonons, as the bare bands' conductivity masses, averaged over each edge's carriers at 300 K", "program": "The DFT code and BoltzTraP2 26.3.1", "known_error": "Without spin–orbit coupling, masses in compounds of Tl, Pb, Bi, Po or At can be far off, and in our tests on two lead chalcogenides were about four times the measured ones or more."}, "notes": ["A carrier's mass is the harmonic mean over directions.", "The distance to the next band is the least at one k-point, among the states within 0.1 eV of the edge.", "Spin–orbit coupling on its heavy atoms can change the masses markedly.", "Coordinates of k are in the reciprocal axes of the conventional cell.", "The remaining notes are on the crystal's structure and ground state.", "The gap of a halide in r²SCAN+rVV10 is typically 25 to 35% too narrow, by our tests.", "With spin–orbit coupling a gap in r²SCAN+rVV10 is usually too narrow, so it needn't be nearer the real one than the gap without."], "structure": {"cell": {"a": 13.267, "b": 7.083, "c": 7.212, "beta": 123.44}, "sites": [["Tl", "4i", 0.249, 0, 0.8022], ["Hf", "2a", 0, 0, 0], ["I", "4i", 0.2562, 0, 0.3213], ["Cl", "8j", 0.0267, 0.2418, 0.7908]], "relaxed_in": "r²SCAN+rVV10", "starting_structure": "a calculated one from the Alexandria database"}, "values": {"electron_mass_mₑ": 2.0, "electron_masses_by_direction_mₑ": {"at 7° from the normal to the bc plane": 1.1, "along b": 2.9, "at 7° from c": 3.7}, "electron_density_of_states_mass_mₑ": 3.6, "effective_density_of_conduction_states_at_300_K_per_cm3": 1.7e+20, "conduction_bottom_at": "Γ", "distance_to_the_next_conduction_band_eV": 0.0, "hole_mass_mₑ": 1.1, "hole_masses_by_direction_mₑ": {"along c": 0.41, "along b": 4.5, "normal to the bc plane": 6.3}, "hole_density_of_states_mass_mₑ": 2.6, "effective_density_of_valence_states_at_300_K_per_cm3": 1.1e+20, "valence_top_at": "zone-boundary point k = (1, 0, −0.5)", "distance_to_the_next_valence_band_eV": 0.02}, "ground_state": {"method": "r²SCAN+rVV10", "program": "dft", "energy_above_hull_meV_per_atom": 9, "magnetic_order": "none"}, "run_times": {"this_property": ["r²SCAN+rVV10 single point with band energies, 6 runs (9 atoms, 32 k-points): from 9 s (bands at 58 k-points) to 17 s (bands at 291 k-points) on 16 vCPUs, summing to 72 s.", "BoltzTraP2, band interpolation and Boltzmann transport (9 atoms, 7 bands, 692 irreducible k-points): 26 s on 4 vCPUs (AMD EPYC).", "Together these used 21 vCPU-minutes."]}}